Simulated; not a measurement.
{"formula": "AgZn2GaSe4", "space_group": "I-42m", "property": "point defect", "of": {"defect": "Ga on Zn's site"}, "method": {"name": "HSE06 supercell at one k-point, with the atoms held where r²SCAN left them after a search in PBEsol, and corrected for its size", "program": "VASP 6.6.1, with our DFT code for the band gap and the permittivities, and pydefect 0.10.1 for the correction", "known_error": "This sort of defect wasn't checked systematically, but donors' levels deeper than 0.1 eV were 0.3 eV from measured ones on average, and anion vacancies' 0.5 eV."}, "notes": ["Charges from +1 to −1 were calculated, in a supercell of 48 atoms whose images lie 10.8 Å apart. There, at one mean-value k-point, away from Γ, VASP relaxed eleven defect structures with PBEsol, and then, with r²SCAN, the best at each charge that the defect held. A relaxation stops, often at its first step in the second functional, once it is predicted to gain under 4 meV more in the first or 8 meV in the second, and that gain is counted. One that runs out of steps may have up to 50 meV left. The size correction (after Kumagai and Oba) uses a static permittivity of 10.0 to 10.1 by axis.", "Only the nearest neighbours are listed, so longer bonds may be left out.", "A shallow level's depth isn't the hybrid's own, since the model takes its mass and permittivity from the study in r²SCAN.", "The remaining notes are on the crystal's structure and ground state.", "r²SCAN puts Cu's and Ag's filled d levels too high, so such a compound's gap is typically 0.6 to 1.1 eV too narrow, and can close."], "caution": "The crystal's structure or ground state is in some doubt; see the notes after the results.", "values": {"host_band_gap_eV": 1.84, "stable_charges": [1, 0], "transition_levels": [{"charges": "+1/0", "above_valence_band_eV": 1.82, "below_conduction_band_eV": 0.02, "kind": "shallow donor"}]}, "structure": {"cell": {"a": 5.823, "c": 11.212}, "sites": [["Ag", "2a", 0, 0, 0], ["Zn", "4d", 0, 0.5, 0.25], ["Ga", "2b", 0, 0, 0.5], ["Se", "8i", 0.2346, 0.2346, 0.3707]], "relaxed_in": "r²SCAN", "starting_structure": "a calculated one from the Materials Project"}, "ground_state": {"method": "r²SCAN", "program": "our DFT code", "energy_above_hull_meV_per_atom": 9, "magnetic_order": "none"}, "notes_on_the_results": {"notes": ["VASP then ran HSE06 on three of the defect's structures and on the perfect cell, with the atoms held. Those are the states that were stable in r²SCAN or might become so, and the hybrid hasn't tested any other charge. The valence-band top is the perfect cell's highest level, moved by r²SCAN's step from its k-point to the true top, and the gap of 1.8 eV is HSE06's by our DFT code.", "As the Fermi level rises through the gap, the defect's charge goes from +1 to 0. (+1/0) is shallow: no deeper state of its electron was found, and a hydrogen-like model with a calculated band mass of 0.13 free-electron masses binds it by roughly 0.017 eV. No negative state was found to be stable in the gap (though the crossing (+1/−1) lies only 0.35 eV inside the conduction band).", "Counting from the valence-band top, the study from r²SCAN's energies, in the same gap, has (+1/0) shallow, about 0.017 eV from the conduction-band bottom by a hydrogen-like model.", "At a charge of +1, it has 4 Se at 2.44 Å, where Zn had 4 Se at 2.47 Å.", "The remaining notes are on the crystal's structure and ground state.", "Learned potentials relaxed some other structures of this formula and put them higher, and DFT didn't calculate them, so one may still be lower."]}, "run_times": {"this_property": ["Our DFT code, r²SCAN single point (8 atoms, 75 k-points): 5 s on 4 vCPUs (Intel Xeon 6975P-C).", "Our DFT code, HSE06 single point (8 atoms, 75 k-points): 35 s on 16 vCPUs (AMD EPYC).", "Our DFT code, r²SCAN single point with band energies (8 atoms, 5×5×5 k-mesh, bands at 4 k-points): 9 s on 4 vCPUs (AMD EPYC).", "Our DFT code, r²SCAN DFPT Γ-point phonons, permittivity and Born charges with their ground state (8 atoms, 147 k-points, 8×8×8 k-mesh for the density and further k-points of its own for the field's response): 74 s on 16 vCPUs (AMD EPYC).", "pydefect, finite-size charge corrections, 17 runs: 2 to 3 s each on 4 vCPUs, summing to 42 s.", "Its runs, timed or not, include those on the perfect crystal, and the semilocal search for the defect's structures."]}}